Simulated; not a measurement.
{"formula": "Zr6PdGe2", "space_group": "P-62m", "property": "relaxed structure and formation energy", "method": {"name": "r²SCAN", "program": "dft", "known_error": "On alloys and other crystals with few anions or none in our tests, it missed measured formation enthalpies by 0.05 eV per atom and volumes by 1.5% on average. Its competing phases and elements may have used any of our builds. Put on one zero, their energies agreed within 0.13 meV per atom in nine of ten, but about one magnetic run in fifty ended in another state."}, "notes": ["A learned potential took the relaxation's first steps, and DFT finished it. No distortion of lower symmetry was looked for, except any that an order of spins or orbitals brings, so the crystal may be unstable against one.", "The hull is built from a list of measured and predicted phases of these elements, in the same method. Most of those were relaxed by a learned potential and then loosely by DFT, which in a few left the potential's cell as it was.", "In our tests the cohesive energies of 22 transition metals missed by 0.4 eV per atom on average, and a compound carries its elements' errors in proportion.", "The states at the Fermi level are averaged over about 0.1 eV.", "A label such as Zr1 counts that element's sites, in the structure's order.", "The formation energy is relative to ω-Zr (lower in r²SCAN than its usual form), fcc Pd (ferromagnetic in r²SCAN, unlike the real metal; the moments lower that metal by about 10 meV per Pd atom) and diamond Ge.", "Our list of phases has no other structure of this formula, so none was compared."], "values": {"formation_energy_eV_per_atom": -0.63, "energy_above_hull_meV_per_atom": 71, "cohesive_energy_eV_per_atom": 5.74, "band_gap_eV": 0.0, "states_at_fermi_level_per_eV_per_atom": 0.87, "unenhanced_sommerfeld_coefficient_mJ_per_K2_per_mol_of_atoms": 2.04, "density_g_per_cm3": 7.24, "volume_Å3_per_atom": 20.35, "magnetic_order": "none", "dimensions_of_bonding": 3, "is_polar": false, "nearest_neighbours_Å": {"Zr–Pd": 2.7, "Zr–Ge": 2.86}, "neighbours": {"Zr1": "4 Ge at 2.93 Å, 8 Zr (2 at 3.08, 4 at 3.30 and 2 at 3.63 Å) and 1 Pd at 3.14 Å", "Zr2": "2 Pd at 2.70 Å, 2 Ge at 2.86 Å and 10 Zr at 3.08 to 3.63 Å", "Pd": "9 Zr (6 at 2.70 and 3 at 3.14 Å)", "Ge": "9 Zr (3 at 2.86 and 6 at 2.93 Å)"}, "shortest_distances_of_other_pairs_Å": {"Pd–Pd": 3.63, "Ge–Ge": 3.63}, "lowest_mixture_of_other_formulas": [{"formula": "Zr2Ge", "space_group": "I4/mcm", "share_of_atoms": 0.667, "formation_energy_eV_per_atom": -0.806, "structure_is_by_analogy": true}, {"formula": "Zr2Pd", "space_group": "I4/mmm", "share_of_atoms": 0.333, "formation_energy_eV_per_atom": -0.49, "structure_is_from": "the Materials Project"}], "energy_above_that_mixture_meV_per_atom": 71}, "structure": {"cell": {"a": 7.634, "c": 3.629}, "sites": [["Zr", "3f", 0.4112, 0, 0], ["Zr", "3g", 0.7379, 0, 0.5], ["Pd", "1a", 0, 0, 0], ["Ge", "2d", "1/3", "2/3", 0.5]], "relaxed_in": "r²SCAN", "before_relaxation": {"source": "a guess, made by putting other elements into a known structure and scaling its cell", "space_group": "P-62m", "cell": {"a": 7.816, "c": 3.485}, "sites": [["Zr", "3f", 0.3977, 0, 0], ["Zr", "3g", 0.7571, 0, 0.5], ["Pd", "1a", 0, 0, 0], ["Ge", "2d", "1/3", "2/3", 0.5]]}}, "notes_on_the_results": {"notes": ["No lower state came from starting with parallel or opposed spins."]}, "run_times": {"relaxation_and_ground_state": ["The learned potential PET-MAD, first guess at the structure, which DFT may not use (9 atoms): 16 s on 4 vCPUs (AMD EPYC).", "r²SCAN single point, 15 runs (9 atoms): from 10 s (250 k-points, light settings) to 44 s (250 k-points, spin-polarised, light settings) on 4 vCPUs (AMD EPYC), summing to 6.6 min.", "r²SCAN single point, 3 runs (18 atoms, spin-polarised, light settings): from 20 s (5×5×5 k-mesh) to 34 s (180 k-points) on 16 vCPUs (AMD EPYC), summing to 81 s.", "r²SCAN relaxation (9 atoms, 275 k-points, 6 steps): 29 s on 4 vCPUs (AMD EPYC).", "r²SCAN single point with band energies (9 atoms, 275 k-points, bands at 132 k-points): 12 s on 16 vCPUs (AMD EPYC).", "Together these used 54 vCPU-minutes."]}}